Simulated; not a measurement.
{"formula": "Co2IrPt", "space_group": "R-3m", "property": "Bader charges", "method": {"name": "r²SCAN, with Bader's analysis of the density", "program": "our DFT code", "known_error": "In our tests on over 100 crystals, our DFT code's and VASP's mean charges of an element differed by 0.01 e in the median, and by about 0.3 e at most, in perchlorates, where our DFT code's match a calculation with all the electrons."}, "notes": ["A Bader charge is not an oxidation state: in a salt it's usually smaller, and in an alloy it also counts how the atoms share the space.", "Our own script averages the atoms' charges, and gives any maximum of the density on a bond between two like atoms of a non-metal or metalloid to those atoms.", "Electrons between the atoms, as in an electride, count as an atom's unless the density has a maximum there.", "The values leave out spin–orbit coupling.", "The remaining notes are on the crystal's structure and ground state.", "r²SCAN puts the magnetic metals Cr, Fe and Co too low in energy beside many of their compounds, so one that has been made can seem unstable, most of all where that element is among its competing phases.", "r²SCAN can give a metal moments that are too large, or that the real one lacks, and can choose the wrong order."], "caution": "The crystal's structure or ground state is in some doubt; see the notes after the results.", "values": {"mean_charges_e": {"Co": 0.43, "Ir": -0.42, "Pt": -0.43}, "mean_basin_volumes_Å3": {"Co": 10.5, "Ir": 15.6, "Pt": 15.9}}, "structure": {"cell": {"a": 2.669, "c": 25.549}, "sites": [["Co", "6c", 0, 0, 0.2512], ["Ir", "3a", 0, 0, 0], ["Pt", "3b", 0, 0, 0.5]], "relaxed_in": "r²SCAN", "starting_structure": "a calculated one from the Alexandria database"}, "ground_state": {"method": "r²SCAN", "program": "our DFT code", "energy_above_hull_meV_per_atom": 97, "magnetic_order": "ferromagnetic", "kind_of_order_is_decided_in_this_method": false}, "notes_on_the_results": {"notes": ["The remaining notes are on the crystal's structure and ground state.", "The magnetic order is undecided, since the lowest states are too close to rank with confidence."]}, "run_times": {"this_property": ["Our DFT code, r²SCAN single point with Bader charges (4 atoms, 5,400 k-points, spin-polarised): 53 s on 16 vCPUs (Intel Xeon)."]}}